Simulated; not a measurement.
{"formula": "CdSe", "space_group": "F-43m", "property": "the elastic constants, and the bulk, shear and Young's moduli", "method": {"name": "small strains, starting from the crystal as relaxed in PBE", "program": "our DFT code", "run_in": "PBE", "as_run": ["Our DFT code strained the relaxed crystal, in PBE."], "in_general": "The cell is strained slightly along each independent direction, its atoms are relaxed, and the elastic constants are read from the stresses, in the ground state's own method and magnetic order. The moduli are Hill's means for a dense polycrystal at 0 K. They say how a perfect crystal gives at first, and nothing of when it yields or breaks. Our DFT code, VASP or ABINIT gives the forces and stresses, and our own scripts fit the constants to them. Outside our DFT code they also relax the atoms, and they correct VASP's stress for its cutoff."}, "notes": ["Our DFT code strained the relaxed crystal, in PBE."], "values": {"bulk_modulus_in_GPa": 45, "shear_modulus_in_GPa": 15, "Young's_modulus_in_GPa": 41}, "structure": {"cell": {"a": 6.196}, "sites": [["Cd", "4a", 0, 0, 0], ["Se", "4c", 0.25, 0.25, 0.25]], "relaxed_in": "PBE", "starting_structure": "a calculated one from the Materials Project"}, "notes_on_the_results": {"notes": ["Elastic constants in GPa (atoms relaxed under strains of about 1%): C₁₁ = 56.4, C₁₂ = 38.9, C₄₄ = 21.7.", "A polycrystal, by Hill's mean: bulk modulus 44.8 GPa, shear modulus 15.1 GPa, Young's modulus 40.7 GPa, Poisson's ratio 0.35."]}, "run_times": {"this_calculation": ["Our DFT code, PBE relaxation in a fixed cell for the elastic constants, 2 runs (2 atoms, 19×19×19 k-mesh, 3 steps): 16 to 24 s each on 16 vCPUs."]}}